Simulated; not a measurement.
{"material": "amorphous P₁₃Te₇₈Se₉", "family": "infrared chalcogenide glasses", "design": {"base": "Te", "second": "P", "second_percent": 13, "third": "Se", "third_percent": 9, "fourth": null, "fourth_percent": 0}, "nominal_atomic_percent": {"P": 13.0, "Se": 9.0, "Te": 78.0}, "method": "One cell of this glass, which learned potentials quenched from the melt and DFT then relaxed. One cell's values scatter about the glass's. The melts were cooled under a load, which was chosen to bring six trial glasses near their measured densities. So fast a quench leaves more disorder than a real glass has, and the composition may really crystallise or unmix. VASP then calculated the cells in r²SCAN+rVV10 at one k-point, without spin. A cell counts as relaxed if no force is over 0.15 eV/Å. A learned potential proposes how the ions follow a strain or a field, and directions in which it slides are pinned. That can leave one cell's modulus a fifth too high. The moduli are Voigt's averages, an upper bound. Neighbours are counted within 0.4 Å of the sum of their covalent radii but not across four-membered rings, and their means are over the atoms. The mean bond length averages each kind of bond's median. The formation energy is from the elements' crystals and molecules, whose runs had their own cutoff and k-meshes, with no correction. The electrons' responses are plain r²SCAN's. The spectrum is of independent electrons on a finer mesh, with the empty bands raised by HSE06's shift. Tauc's line is fitted where α is 100,000 to 400,000 per cm. The index is at 1550 nm, from that spectrum alone. The index leaves out the defects' absorption, below the Tauc gap or under 0.25 eV in r²SCAN. A nearly gapless cell's index can be a fifth from the others'.", "check_against_measurements": {"summary": "Against measurements on chalcogenide films and glasses, this method's mean error, and its root-mean-square error in a change, were: density 3% low and 4% (32 cases, and 1 with no value); Young's modulus 14% low and 20% (32 cases); index 7% high and 11% (18 cases); dielectric constant κ 4% high and 24% (8 cases, and 2 with no value); Tauc gap 22% low and 29% (27 cases). Over amorphous materials of all sorts, they were 1% high and 2% for 50 bond lengths, and 1% high and 13% for 53 coordination numbers. Between like materials the Tauc gap did no better than predicting no change. There were too few cases to judge dielectric constant κ. No formation energy or thermal conductivity was compared.", "properties": {"density": {"bar": "met", "least_change_taken_as_resolved": "10%"}, "Young's modulus": {"bar": "missed, with an error in a change of 20%, against a bar of 13% and 44% for predicting no change", "least_change_taken_as_resolved": "22%"}, "refractive index": {"bar": "missed, with an error in a change of 11%, against a bar of 3.5% and 22% for predicting no change", "least_change_taken_as_resolved": "13%"}, "mean bond length": {"bar": "missed, with an error in a change of 2.7% among films, against a bar of 2% and 22% for predicting no change", "least_change_taken_as_resolved": "4%"}, "mean coordination number": {"bar": "missed, with an error in a change of 13% (15% among films), against a bar of 10% and 69% for predicting no change", "least_change_taken_as_resolved": "17%"}}, "failed": {"Tauc gap, between like materials": "an error in a change of 29%, against a bar of 9% and 24% for predicting no change"}}, "atoms_in_the_cell": {"P": 14, "Se": 9, "Te": 80}, "density_g_per_cm3": 5.419, "mean_coordination": 2.447, "mean_bond_length_angstrom": 2.749, "formation_energy_ev_per_atom": 0.117, "refractive_index": 4.756, "tauc_gap_ev": 0.316, "hse06_gap_between_levels_at_gamma_ev": 0.29, "failures": ["It gave no response to a field. Its gap in r²SCAN is under 0.25 eV, which is too narrow for a finite field.", "It gave no elastic constants. The learned potential, which proposes the ions' moves, kept sliding into other minima."], "structure_from_the_learned_potential": {"cubic_cell_side_angstrom": 14.958, "positions_angstrom": {"P": [[14.867, 6.302, 3.235], [2.086, 7.962, 5.109], [13.648, 9.376, 3.79], [1.636, 7.703, 2.96], [8.426, 6.658, 1.975], [0.327, 7.597, 6.42], [1.919, 10.173, 5.067], [0.407, 9.849, 6.694], [12.949, 5.672, 10.059], [0.776, 9.789, 3.113], [13.558, 10.566, 5.679], [10.471, 7.602, 2.178], [8.911, 14.367, 2.24], [13.745, 7.419, 4.75]], "Se": [[9.966, 9.612, 2.976], [8.37, 5.408, 0.178], [12.519, 5.839, 7.831], [0.854, 4.929, 4.735], [6.798, 13.904, 1.504], [0.011, 1.936, 14.439], [0.228, 6.071, 10.185], [12.076, 9.259, 6.771], [1.265, 14.279, 10.968]], "Te": [[14.791, 14.94, 1.506], [8.736, 1.893, 2.741], [14.392, 11.857, 0.035], [3.255, 6.147, 12.584], [9.072, 3.28, 6.391], [7.092, 11.186, 1.433], [6.72, 11.817, 13.075], [4.587, 10.875, 2.659], [14.891, 12.975, 3.699], [14.635, 1.06, 5.57], [6.381, 7.689, 10.636], [3.586, 8.249, 10.15], [6.044, 11.157, 5.11], [4.466, 4.276, 3.075], [4.275, 9.848, 7.885], [10.94, 6.122, 4.25], [9.465, 2.491, 12.98], [2.871, 0.449, 1.763], [5.496, 2.117, 1.749], [5.256, 14.173, 7.215], [2.843, 10.724, 12.551], [12.206, 2.127, 8.473], [4.351, 12.134, 9.547], [11.521, 2.158, 3.105], [11.897, 10.822, 1.319], [9.385, 6.431, 11.973], [13.759, 13.247, 8.067], [5.749, 5.879, 14.246], [7.041, 12.232, 10.378], [0.879, 12.122, 9.597], [11.513, 12.527, 9.509], [0.244, 8.272, 14.938], [0.111, 5.684, 13.959], [8.288, 5.11, 4.097], [3.773, 14.525, 12.444], [2.09, 1.186, 9.039], [9.54, 8.903, 13.605], [11.99, 13.076, 3.495], [10.592, 14.777, 10.867], [12.023, 3.015, 13.958], [6.29, 3.666, 10.739], [11.838, 0.031, 5.708], [6.088, 3.131, 6.551], [7.349, 8.688, 4.919], [10.375, 14.66, 0.187], [3.331, 3.902, 10.892], [3.039, 3.065, 6.846], [4.24, 7.073, 5.917], [8.154, 10.293, 7.394], [10.24, 11.443, 6.021], [13.583, 3.208, 10.57], [12.348, 8.903, 12.831], [14.848, 2.356, 3.159], [2.327, 4.786, 1.233], [5.905, 0.823, 5.013], [2.462, 14.446, 6.758], [8.977, 13.987, 5.65], [9.507, 3.859, 10.471], [9.287, 5.709, 7.871], [2.972, 8.857, 14.562], [6.568, 0.031, 13.482], [9.952, 11.998, 14.541], [2.473, 2.604, 14.411], [0.434, 8.624, 10.534], [11.671, 4.377, 1.477], [13.645, 3.713, 6.663], [8.327, 14.679, 8.212], [2.809, 12.862, 14.42], [9.481, 8.311, 9.807], [6.488, 6.012, 8.026], [6.42, 8.224, 2.132], [6.397, 0.881, 10.728], [3.253, 5.469, 8.243], [5.818, 3.103, 13.97], [12.258, 6.046, 13.337], [12.826, 14.83, 12.588], [2.938, 13.471, 3.853], [6.481, 8.934, 13.287], [12.343, 8.913, 9.962], [13.307, 12.085, 12.454]]}}, "structure_relaxed_by_dft": {"cubic_cell_side_angstrom": 15.152, "positions_angstrom": {"P": [[0.367, 6.136, 3.335], [2.264, 8.126, 5.216], [13.837, 8.909, 3.877], [1.847, 7.778, 3.08], [8.171, 6.77, 2.167], [0.587, 7.505, 6.529], [1.701, 10.288, 5.189], [0.24, 9.736, 6.787], [13.078, 5.777, 10.176], [0.68, 9.677, 3.201], [13.617, 10.264, 5.594], [10.078, 7.96, 2.406], [8.752, 14.587, 2.318], [14.266, 7.034, 4.924]], "Se": [[9.437, 9.802, 3.498], [8.329, 5.792, 0.193], [12.831, 5.986, 7.906], [1.529, 4.9, 4.859], [6.599, 14.24, 1.656], [15.074, 1.729, 14.711], [0.143, 6.231, 10.389], [11.898, 9.354, 6.711], [1.132, 14.683, 10.846]], "Te": [[15.097, 14.873, 1.574], [8.608, 1.936, 2.878], [14.91, 12.17, 14.936], [3.096, 6.465, 13.021], [9.536, 3.487, 6.504], [6.687, 11.557, 1.692], [6.877, 12.012, 13.546], [3.937, 11.223, 2.171], [0.039, 13.093, 3.934], [15.135, 1.122, 5.556], [6.323, 6.672, 10.753], [3.365, 8.172, 10.234], [6.288, 12.042, 5.789], [3.682, 4.026, 3.39], [4.296, 9.793, 8.055], [10.906, 6.275, 4.148], [9.468, 3.04, 12.87], [3.077, 0.385, 1.674], [5.581, 2.253, 1.665], [5.617, 14.337, 7.45], [3.271, 10.772, 12.216], [12.737, 2.108, 8.6], [4.434, 12.196, 9.979], [11.567, 2.164, 3.067], [12.566, 11.25, 1.226], [9.396, 6.325, 12.172], [14.03, 13.084, 8.049], [5.754, 6.144, 14.458], [7.145, 12.155, 10.81], [0.842, 12.344, 9.754], [11.677, 12.68, 9.907], [0.111, 8.211, 0.223], [14.981, 5.728, 14.413], [8.368, 5.049, 4.347], [3.514, 14.862, 12.316], [2.498, 1.043, 8.816], [9.203, 9.056, 13.354], [12.432, 13.318, 3.597], [10.879, 0.03, 10.843], [11.901, 3.091, 14.134], [6.195, 3.607, 10.878], [12.22, 0.097, 5.832], [6.502, 3.237, 6.854], [7.255, 9.071, 4.8], [10.162, 14.792, 0.228], [3.323, 3.742, 10.954], [3.514, 3.03, 6.839], [4.453, 7.483, 6.176], [8.267, 10.801, 7.46], [10.628, 11.845, 6.358], [13.948, 3.409, 10.704], [12.45, 9.061, 12.838], [14.748, 2.188, 3.051], [2.575, 4.85, 0.993], [6.241, 0.981, 5.273], [2.772, 14.262, 6.822], [9.393, 14.514, 5.752], [9.897, 4.152, 10.234], [10.016, 6.1, 7.906], [2.873, 8.734, 14.652], [6.265, 0.034, 13.576], [10.217, 12.072, 15.048], [2.339, 2.445, 14.609], [0.574, 8.758, 10.891], [11.563, 4.422, 1.485], [14.1, 3.59, 6.665], [8.656, 15.088, 8.355], [2.814, 12.906, 14.155], [9.716, 8.615, 9.569], [7.086, 6.71, 8.112], [6.191, 8.3, 2.255], [6.751, 0.723, 10.948], [3.114, 5.178, 8.601], [5.829, 3.222, 14.138], [12.179, 6.33, 13.371], [12.889, 15.02, 12.84], [3.427, 13.498, 3.716], [6.446, 9.029, 13.161], [12.42, 9.227, 10.024], [13.328, 12.351, 12.27]]}}, "run_times": ["melt and quench on a learned NEP in LAMMPS, and an anneal on PET-MAD-S 1.6, 6 runs (97 to 103 atoms): 1,034 to 1,278 s each on 4 vCPUs (AMD EPYC).", "r²SCAN+rVV10 relaxation in VASP, 6 runs (97 to 103 atoms): 1,816 to 3,158 s each on 16 vCPUs (AMD EPYC, Intel Xeon).", "a step, with no result, 4 runs: 68 to 190 s each on 16 vCPUs (AMD EPYC, Intel Xeon).", "r²SCAN+rVV10 elastic constants in VASP, with no result, 2 runs: 386 to 441 s each on 16 vCPUs (AMD EPYC).", "HSE06 levels in VASP, 4 runs (97 to 103 atoms): 218 to 289 s each on 16 vCPUs (AMD EPYC, Intel Xeon).", "r²SCAN optical spectrum in VASP, 4 runs (97 to 103 atoms): 473 to 1,149 s each on 16 vCPUs (AMD EPYC, Intel Xeon).", "r²SCAN+rVV10 elastic constants in VASP, 4 runs (97 to 103 atoms): 1,872 to 2,419 s each on 16 vCPUs (AMD EPYC)."]}